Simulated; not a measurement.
{"formula": "CrH2C4PO4", "space_group": "Cmce", "property": "orbital make-up of the electronic states", "method": {"name": "r²SCAN+rVV10, with Löwdin's projections of the states", "program": "our DFT code", "known_error": "In our tests on 61 crystals, our DFT code and VASP agreed within 0.05 eV on a centre and 1 point on a share nine times in ten, but another choice of orbitals often changes a share by 10 to 60% of itself, and typically moves a centre by 0.1 eV, or by 0.3 for an early metal's d and 0.7 for a metal's p."}, "notes": ["Our DFT code projects the states on free atoms' orbitals, made orthogonal by Löwdin's method, and our own script averages over energy, so counts and shares are approximate.", "A shell's centre is the mean energy of the middle 80% of its filled states, over all its element's atoms, and its marks are the means around their 10% and 90% points. Its count includes its share of the bonds, so a formally empty shell has one too.", "Energies are from the valence-band top, and states are counted down to −12 eV. A shell may have gaps between its marks, so its centre is a mean and needn't be a level. Weight in a distant band can pull a mark far out, and the centre too.", "The shares of the highest filled and the lowest empty state are means over any states that are degenerate with them. Those within 0.3 eV can differ, since a flatter band nearby can outweigh that state.", "The rest of the states lies in shells that aren't named, such as most elements' outer s, or in no orbital, as between the atoms. Most metals' empty p shells aren't projected on, so their neighbours' counts and shares take in part of that weight.", "The remaining notes are on the crystal's structure and ground state.", "In a crystal of molecules, the gap in r²SCAN+rVV10 was typically 35 to 45% narrower than by G₀W₀ in our tests."], "caution": "Some of these results are doubtful; see the notes after them.", "values": {"filled_shells": {"Cr 3d": {"electrons_per_atom": 5.5, "centre_eV": -2.0, "lower_mark_eV": -6.3, "upper_mark_eV": -0.2}, "H 1s": {"electrons_per_atom": 1.0, "centre_eV": -6.24, "lower_mark_eV": -11.6, "upper_mark_eV": -2.6}, "C 2p": {"electrons_per_atom": 2.1, "centre_eV": -6.02, "lower_mark_eV": -7.8, "upper_mark_eV": -3.3}, "P 3p": {"electrons_per_atom": 3.3, "centre_eV": -3.71, "lower_mark_eV": -6.5, "upper_mark_eV": -1.6}, "O 2p": {"electrons_per_atom": 4.4, "centre_eV": -6.41, "lower_mark_eV": -9.0, "upper_mark_eV": -3.7}}, "shares_within_0.3_eV_of_the_valence_band_top_percent": {"Cr 3d": 66, "O 2p": 19, "C 2p": 12, "the rest": 3}, "shares_within_0.3_eV_of_the_conduction_band_bottom_percent": {"Cr 3d": 40, "P 3p": 39, "C 2p": 9, "O 2p": 6, "the rest": 6}, "shares_of_the_highest_filled_state_percent": {"Cr 3d": 69, "O 2p": 18, "C 2p": 10, "the rest": 3}, "shares_of_the_lowest_empty_state_percent": {"Cr 3d": 40, "P 3p": 39, "C 2p": 8, "O 2p": 6, "the rest": 7}}, "structure": {"cell": {"a": 12.115, "b": 11.292, "c": 9.523}, "sites": [["Cr", "8d", 0.1208, 0, 0], ["H", "8f", 0, 0.1713, 0.2271], ["H", "8f", 0, 0.2567, 0.0239], ["C", "16g", 0.1222, 0.0734, 0.8232], ["C", "16g", 0.2323, 0.1, 0.0628], ["P", "8f", 0, 0.1427, 0.0832], ["O", "16g", 0.1267, 0.1162, 0.7139], ["O", "16g", 0.1967, 0.1585, 0.3972]], "relaxed_in": "r²SCAN+rVV10", "starting_structure": "a measured one from the Crystallography Open Database"}, "ground_state": {"method": "r²SCAN+rVV10", "program": "our DFT code", "energy_above_hull_meV_per_atom": 687, "magnetic_order": "none"}, "notes_on_the_results": {"notes": ["What a shell has below the lowest energy that is counted, as in the 2s bands of N, O and F, is left out, so its count can be short. That limit may run through a band here, so the marks and centres of H 1s may depend on it.", "The remaining notes are on the crystal's structure and ground state.", "Its volume ends 6% smaller than in the measured structure from which it began. The calculation leaves out thermal and zero-point expansion."]}, "run_times": {"this_property": ["Our DFT code, r²SCAN+rVV10 single point with density of states (48 atoms, 3×3×3 k-mesh, 294-point k-mesh for the density of states): 2.1 min on 16 vCPUs (Intel Xeon)."]}}